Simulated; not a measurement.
{"formula": "LiAsF6·H2O", "space_group": "Imma", "property": "relaxed structure and formation energy", "method": {"name": "r²SCAN", "program": "dft", "known_error": "On oxides and halides in our tests, it missed measured formation enthalpies by 0.07 eV per atom and volumes by 1% on average. Its competing phases and elements may have used any of our builds. Put on one zero, their energies agreed within 0.13 meV per atom in nine of ten, but about one magnetic run in fifty ended in another state."}, "notes": ["The hull is built from a list of measured and predicted phases of these elements, in the same method. Most of those were relaxed by a learned potential and then loosely by DFT, which in a few left the potential's cell as it was.", "A label such as F1 counts that element's sites, in the structure's order.", "Our list of phases has no other structure of this formula, so none was compared.", "The gap of a halide in r²SCAN is typically 25 to 35% too narrow, by our tests."], "structure": {"cell": {"a": 7.406, "b": 10.491, "c": 6.13}, "sites": [["Li", "4c", 0.25, 0.25, 0.25], ["H", "8h", 0, 0.1766, 0.5142], ["As", "4a", 0, 0, 0], ["O", "4e", 0, 0.25, 0.418], ["F", "8h", 0, 0.0293, 0.7221], ["F", "16j", 0.1663, 0.1157, 0.035]], "relaxed_in": "r²SCAN", "before_relaxation": {"source": "a measured one from the Crystallography Open Database", "space_group": "Imma", "cell": {"a": 7.484, "b": 10.494, "c": 6.222}, "sites": [["Li", "4c", 0.25, 0.25, 0.25], ["H", "8h", 0, 0.193, 0.511], ["As", "4a", 0, 0, 0], ["O", "4e", 0, 0.25, 0.4204], ["F", "8h", 0, 0.0318, 0.731], ["F", "16j", 0.1626, 0.1138, 0.0383]]}}, "values": {"formation_energy_eV_per_atom": -2.174, "energy_above_hull_meV_per_atom": 0, "cohesive_energy_eV_per_atom": 3.74, "band_gap_eV": 5.68, "gap_is_direct": true, "least_direct_gap_eV": 5.68, "density_g_per_cm3": 2.98, "volume_Å3_per_atom": 10.82, "magnetic_order": "none", "dimensions_of_bonding": 3, "is_polar": false, "nearest_neighbours_Å": {"H–O": 0.97, "As–F": 1.73, "Li–F": 2.03}, "neighbours": {"Li": "4 F at 2.03 Å and 2 O at 2.12 Å [LiF₄O₂ octahedron]", "H": "1 O at 0.97 Å, facing 1 F at 2.00 Å (O–H···F 178°)", "As": "6 F (2 at 1.73 and 4 at 1.74 Å) [AsF₆ octahedron]", "O": "2 H at 0.97 Å (105° apart) and 2 Li at 2.12 Å (Li–O–Li 122°)", "F1": "1 As at 1.73 Å", "F2": "1 As at 1.74 Å and 1 Li at 2.03 Å"}, "shortest_distances_of_other_pairs_Å": {"Li–Li": 3.7}, "lowest_mixture_of_other_formulas": [{"formula": "LiAsF6·3H2O", "space_group": "P6_3mc", "share_of_atoms": 0.515, "formation_energy_eV_per_atom": -1.776, "structure_is_from": "the Materials Project"}, {"formula": "LiAsF6", "space_group": "R-3", "share_of_atoms": 0.485, "formation_energy_eV_per_atom": -2.588, "structure_is_from": "the Materials Project"}], "energy_above_that_mixture_meV_per_atom": -4}, "measured": ["Measured at an unlisted temperature: a = 7.484 Å, b = 10.494 Å and c = 6.222 Å (Acta Crystallographica C, 1998; COD 2007238). The relaxed volume is 2.5% smaller. In the measured cell, the relaxed fractional coordinates put every atom but H within 0.07 Å of its measured place, and every H within 0.18 Å. A measured place of H is often rough, above all where it was found with X-rays, which hardly see H and put it too near the atom that it is bonded to."], "notes_on_the_results": {"notes": ["DFT reaches this structure both by itself and after a learned potential has taken the relaxation's first steps. No distortion of lower symmetry was looked for, except any that an order of spins or orbitals brings, so the crystal may be unstable against one.", "Through its 2 O and 4 F, Li shares corners with 2 Li (Li–O–Li 122°) and 4 As. Through its 6 F, As shares corners with 4 Li.", "The formation energy is relative to bcc Li, H₂ molecules, black As (not its usual form), O₂ molecules and F₂ molecules.", "The relaxed crystal is itself among the listed phases, one from the Materials Project, and the Materials Project or the COD lists a sample in its space group.", "No moments survive from a start with parallel spins.", "The band gap is direct, at Γ."]}, "run_times": {"relaxation_and_ground_state": ["The learned potential PET-MAD, first guess at the structure, which DFT may not use (22 atoms): 15 s on 4 vCPUs (Intel Xeon).", "r²SCAN single point, 3 runs (22 atoms): from 22 s (45 k-points, spin-polarised) to 27 s (160 k-points) on 4 vCPUs, summing to 75 s.", "r²SCAN relaxation, 2 runs (22 atoms, 6 steps): 12 s (32 k-points) and 16 s (45 k-points) on 4 vCPUs (Intel Xeon 6975P-C).", "r²SCAN single point with band energies, 2 runs (22 atoms, 45 k-points): 8 s (bands at 4 k-points) and 14 s (bands at 65 k-points) on 4 vCPUs.", "Together these used 9.3 vCPU-minutes."]}}